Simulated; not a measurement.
{"formula": "Bi3InMo2O12", "space_group": "C2/c", "property": "point defect", "of": {"defect": "Sn on Bi's site", "site": ["Bi", "4e", 0, 0.1601, 0.25]}, "method": {"name": "HSE06 supercell at one k-point, with the atoms held where r²SCAN left them after a search in PBEsol, and corrected for its size", "program": "VASP 6.6.1, with our DFT code for the band gap and the permittivities, and pydefect 0.10.1 for the correction"}, "notes": ["Only the nearest neighbours are listed, so longer bonds may be left out.", "The remaining notes are on the crystal's structure and ground state.", "With spin–orbit coupling a gap in r²SCAN is usually too narrow, so it needn't be nearer the real one than the gap without."], "caution": "Some of these results are doubtful; see the notes after them.", "values": {"host_band_gap_eV": 3.96, "stable_charges": [1, 0, -1], "transition_levels": [{"charges": "+1/0", "above_valence_band_eV": 1.83, "below_conduction_band_eV": 2.12}, {"charges": "0/-1", "above_valence_band_eV": 1.9, "below_conduction_band_eV": 2.05}]}, "structure": {"cell": {"a": 17.058, "b": 11.62, "c": 5.37, "beta": 104.87}, "sites": [["Bi", "4e", 0, 0.1601, 0.25], ["Bi", "8f", 0.1563, 0.3822, 0.4352], ["In", "4e", 0, 0.5937, 0.25], ["Mo", "8f", 0.1683, 0.1276, 0.9274], ["O", "8f", 0.0516, 0.2921, 0.5255], ["O", "8f", 0.0854, 0.477, 0.0869], ["O", "8f", 0.0957, 0.0428, 0.7197], ["O", "8f", 0.1159, 0.2146, 0.118], ["O", "8f", 0.2163, 0.2126, 0.7381], ["O", "8f", 0.2466, 0.045, 0.1326]], "relaxed_in": "r²SCAN", "starting_structure": "a guess, made by putting other elements into another crystal's structure, and relaxing or resizing it with learned potentials"}, "ground_state": {"method": "r²SCAN", "program": "our DFT code", "energy_above_hull_meV_per_atom": 0, "magnetic_order": "none"}, "notes_on_the_results": {"notes": ["Charges from +1 to −1 were calculated, in a supercell of 72 atoms whose images lie 10.6 Å apart. There, at one mean-value k-point, away from Γ, VASP relaxed ten defect structures with PBEsol, and then, with r²SCAN, the best at each charge that the defect held. A relaxation stops, often at its first step in the second functional, once it is predicted to gain under 4 meV more in the first or 8 meV in the second, and that gain is counted. One that runs out of steps may have up to 50 meV left. The size correction (after Kumagai and Oba) uses a static permittivity of 21 to 27 by axis. Of two sites it is on the one that is lowest at a charge of −1, by 0.20 eV in PBEsol. Its other charges were started only there, and on another site its levels may differ.", "VASP then ran HSE06 on three of the defect's structures and on the perfect cell, with the atoms held. Those are the states that were stable in r²SCAN or might become so, and the hybrid hasn't tested any other charge. The valence-band top is the perfect cell's highest level, moved by r²SCAN's step from its k-point to the true top, and the gap of 4.0 eV is HSE06's by our DFT code. These values leave out spin–orbit coupling, which narrows the ground state's gap by 0.15 eV.", "As the Fermi level rises through the gap, the defect's charge goes from +1 to 0, then −1. (+1/0) lies 1.83 eV above the valence-band top and 2.12 eV below the conduction-band bottom. (0/−1) lies 1.90 eV above the valence-band top and 2.05 eV below the conduction-band bottom.", "Counting from the valence-band top, the study from r²SCAN's energies, in the same gap, has (+1/0) at 1.87 eV; (0/−1) at 1.94 eV.", "At a charge of −1, it has 4 O at 2.15 to 2.41 Å, where Bi had 4 O at 2.16 to 2.35 Å. At a charge of 0, with one unpaired electron and 52% of the atoms' spin on one Sn, it has 4 O at 2.04 to 2.23 Å, where Bi had 4 O at 2.16 to 2.35 Å. At a charge of +1, it has 7 O at 2.06 to 2.43 Å, where Bi had 4 O at 2.16 to 2.35 Å, and lies 0.3 Å off the site, and 2 O atoms have moved 0.7 Å towards the defect's site.", "The charge 0 is stable by only 0.03 eV, which is within this method's error, so it may not be stable at all. In such a compound of Bi and Mo, HSE06's gap may be too wide as well as too narrow, and the levels' depths err with it.", "The remaining notes are on the crystal's structure and ground state.", "The ground state's band edges weren't searched for again with spin–orbit coupling, so its gap with that may be too wide.", "Without spin–orbit coupling, a wide gap in r²SCAN of an oxide of Bi is typically within about 10% of the measured edge of absorption."], "on_the_method": {"known_error": "Twenty donors' levels were 0.13 eV from measured ones on average, but the eight deeper than 0.1 eV were 0.3 off and the worst 1.2."}}, "run_times": {"this_property": ["Our DFT code, r²SCAN single point (36 atoms, 24 k-points): 15 s on 4 vCPUs (AMD EPYC).", "Our DFT code, r²SCAN single point (36 atoms, 105 k-points): 13 s on 16 vCPUs (AMD EPYC).", "Our DFT code, HSE06 single point with band energies (36 atoms, 12 k-points, bands at 4 k-points): 4.5 min on 16 vCPUs (Intel Xeon).", "Our DFT code, r²SCAN single point with band energies (36 atoms, 45 k-points, bands at 4 k-points): 21 s on 16 vCPUs (Intel Xeon).", "Our DFT code, r²SCAN DFPT Γ-point phonons, permittivity and Born charges with their ground state (36 atoms, 24 k-points, further k-points of its own for the field's response): 4.0 min on 16 vCPUs (Intel Xeon).", "pydefect, finite-size charge corrections, 11 runs: 2 s each on 4 vCPUs, summing to 22 s.", "Its runs, timed or not, include those on the perfect crystal, and the semilocal search for the defect's structures."]}}